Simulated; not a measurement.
{"formula": "CsCd(NO2)3", "space_group": "R3", "property": "a calculation that gave no result", "of": {"calculation": "a switching path"}, "method": {"name": "a switching path, for the crystal as relaxed in r²SCAN", "program": "The DFT code for the ground state"}, "notes": ["The remaining notes are on the crystal's structure and ground state.", "The gap in r²SCAN is typically 20 to 30% too narrow, by our tests."], "caution": "The crystal's structure or ground state is in some doubt; see the notes after the results.", "structure": {"cell": {"a": 7.731, "c": 9.396}, "sites": [["Cs", "3a", 0, 0, 0], ["Cd", "3a", 0, 0, 0.4632], ["N", "9b", 0.1776, 0.3869, 0.3056], ["O", "9b", 0.0098, 0.2348, 0.2854], ["O", "9b", 0.1042, 0.7253, 0.4077]], "relaxed_in": "r²SCAN", "starting_structure": "a measured one from the Crystallography Open Database"}, "ground_state": {"method": "r²SCAN", "program": "dft", "energy_above_hull_meV_per_atom": 101, "magnetic_order": "none"}, "notes_on_the_results": {"notes": ["The polarisation would be the change from a reference, a non-polar structure halfway to the reversed crystal, and each near one that DFT was given couldn't be relaxed, or changed too far as it relaxed. The search went on to far references, which take a large shear, or a shift of over 1.2 Å for some atom or 0.56 Å as a root mean square, but any that DFT was given couldn't be relaxed, or changed too far as it relaxed. Of three far references that were found, DFT was given only the nearest two.", "The remaining notes are on the crystal's structure and ground state.", "Learned potentials relaxed some other structures of this formula and put them higher, and DFT didn't calculate them, so one may still be lower."]}, "run_times": {"this_calculation": ["r²SCAN relaxation, 2 runs (11 atoms, 54 k-points): 42 s (18 steps) and 47 s (29 steps) on 4 vCPUs (AMD EPYC).", "r²SCAN relaxation, 6 runs (11 atoms): from 11 s (500 k-points, 2 steps) to 38 s (252 k-points, 9 steps) on 16 vCPUs (AMD EPYC), summing to 2.2 min.", "The learned potential PET-OMat, screening of polarisation-switching paths (11 atoms, 3 paths): 36 s on 4 vCPUs (AMD EPYC).", "r²SCAN single point (11 atoms, 540 k-points): 19 s on 16 vCPUs (AMD EPYC).", "Together these used 48 vCPU-minutes."]}}